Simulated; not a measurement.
{"formula": "Sr2Be2SnO6", "space_group": "R-3m", "property": "relaxed structure and formation energy", "method": {"name": "r²SCAN", "program": "dft", "known_error": "On oxides and halides in our tests, it missed measured formation enthalpies by 0.07 eV per atom and volumes by 1% on average. Its competing phases and elements may have used any of our builds. Put on one zero, their energies agreed within 0.13 meV per atom in nine of ten, but about one magnetic run in fifty ended in another state."}, "notes": ["A learned potential took the relaxation's first steps, and DFT finished it. No distortion of lower symmetry was looked for, except any that an order of spins or orbitals brings, so the crystal may be unstable against one.", "The values with spin–orbit coupling rest on a further run, with no atom moved. All the others leave it out.", "The hull is built from a list of measured and predicted phases of these elements, in the same method. Most of those were relaxed by a learned potential and then loosely by DFT, which in a few left the potential's cell as it was.", "Our list of phases has no other structure of this formula, so none was compared.", "The gap in r²SCAN is typically 20 to 30% too narrow, by our tests."], "values": {"formation_energy_eV_per_atom": -2.7, "energy_above_hull_meV_per_atom": 65, "cohesive_energy_eV_per_atom": 5.56, "band_gap_eV": 3.68, "gap_is_direct": true, "least_direct_gap_eV": 3.68, "density_g_per_cm3": 5.05, "volume_Å3_per_atom": 12.2, "magnetic_order": "none", "formation_energy_with_spin_orbit_eV_per_atom": -2.697, "band_gap_with_spin_orbit_eV": 3.68, "least_direct_gap_with_spin_orbit_eV": 3.68, "dimensions_of_bonding": 3, "is_polar": false, "nearest_neighbours_Å": {"Be–O": 1.53, "Sn–O": 2.05, "Sr–O": 2.68}, "neighbours": {"Sr": "9 O (3 at 2.68 and 6 at 2.75 Å)", "Be": "3 O at 1.53 Å [BeO₃ trigonal plane]", "Sn": "6 O at 2.05 Å [SnO₆ octahedron, angles 84 to 96°]", "O": "1 Be at 1.53 Å, 1 Sn at 2.05 Å and 3 Sr (1 at 2.68 and 2 at 2.75 Å)"}, "shortest_distances_of_other_pairs_Å": {"Be–Be": 2.74, "Sr–Be": 3.16, "Be–Sn": 3.37, "Sr–Sn": 3.46, "Sr–Sr": 3.5}, "lowest_mixture_of_other_formulas": [{"formula": "Sr2SnO4", "space_group": "P4_2/ncm", "share_of_atoms": 0.636, "formation_energy_eV_per_atom": -2.642, "structure_is_from": "the Materials Project"}, {"formula": "BeO", "space_group": "P6_3mc", "share_of_atoms": 0.364, "formation_energy_eV_per_atom": -2.978, "structure_is_from": "the Materials Project"}], "energy_above_that_mixture_meV_per_atom": 65}, "structure": {"cell": {"a": 5.394, "c": 15.979}, "sites": [["Sr", "6c", 0, 0, 0.2167], ["Be", "6c", 0, 0, 0.4144], ["Sn", "3a", 0, 0, 0], ["O", "18h", 0.1637, 0.8363, 0.5851]], "relaxed_in": "r²SCAN", "before_relaxation": {"source": "a calculated one from the Alexandria database", "space_group": "R-3m", "cell": {"a": 5.439, "c": 16.241}, "sites": [["Sr", "6c", 0, 0, 0.2158], ["Be", "6c", 0, 0, 0.4141], ["Sn", "3a", 0, 0, 0], ["O", "18h", 0.1634, 0.8366, 0.5848]]}}, "notes_on_the_results": {"notes": ["Through its 9 O, Sr shares faces with 3 Sr and 1 Sn, edges with 3 Be and 3 Sn, and corners with 6 Sr and 3 Be. Through its 3 O, Be shares edges with 3 Sr, and corners with 3 Sr and 3 Sn. Through its 6 O, Sn shares faces with 2 Sr, edges with 6 Sr, and corners with 6 Be.", "The formation energy is relative to fcc Sr (ferromagnetic in r²SCAN, unlike the real metal; the moments lower that metal by about 8 meV per Sr atom), hcp Be, grey Sn and O₂ molecules.", "No moments survive from a start with parallel spins.", "The band gap is direct, at Γ."]}, "run_times": {"relaxation_and_ground_state": ["The learned potential PET-MAD, first guess at the structure, which DFT may not use (11 atoms): 11 s on 4 vCPUs (AMD EPYC).", "r²SCAN single point, 3 runs (11 atoms): from 3 s (4×4×4 k-mesh) to 5 s (108 k-points, spin-polarised) on 4 vCPUs (AMD EPYC), summing to 12 s.", "r²SCAN relaxation (11 atoms, 108 k-points, 5 steps): 5 s on 4 vCPUs (AMD EPYC).", "r²SCAN single point with band energies, 2 runs (11 atoms, 108 k-points): 3 s (bands at 3 k-points) and 5 s (bands at 60 k-points) on 4 vCPUs (AMD EPYC).", "r²SCAN+SOC single point with band energies (11 atoms, 4×4×4 k-mesh, bands at 7 k-points): 6 s on 4 vCPUs (AMD EPYC).", "Together these used 2.8 vCPU-minutes."]}}